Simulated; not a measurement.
{"formula": "NaCdIn2(PO4)3", "space_group": "C2/c", "property": "phonon spectrum", "method": {"name": "harmonic phonons by finite displacements in r²SCAN", "program": "Our DFT code for the forces and phonopy 4.13 for the interpolation, with our own scripts for the force constants and sums", "known_error": "In our tests of r²SCAN, 11 of 136 crystals with a measured structure had an imaginary mode, and in 7 crystals whose lowest mode was at 20i to 73i cm⁻¹, VASP's lay within 9 cm⁻¹ of it."}, "notes": ["The force constants are from frozen waves at 6 distinct wavevectors, on a superlattice that is at least 13 Å across.", "The LO–TO splitting is from Born charges and ε∞ found by perturbation theory in our DFT code with r²SCAN.", "The optical frequencies at Γ are without the shift of the longitudinal modes.", "The zone's boundary is listed only where a wave doubles the cell.", "The dispersion's lines are in the reciprocal axes of the conventional cell, and run from Γ up to the wave that doubles the primitive cell. A point with * is interpolated, which is least sure for the lowest branches, and can make a real mode imaginary. At ζ = 0 the longitudinal modes have their shift for that direction. Only the lowest and the highest modes are listed, and … stands for the rest.", "A negative frequency is an imaginary one.", "Wavevectors q are in the reciprocal axes of the conventional cell.", "The remaining notes are on the crystal's structure and ground state.", "The gap in r²SCAN is typically 20 to 30% too narrow, by our tests."], "caution": "Some of these results are doubtful; see the notes after them.", "structure": {"cell": {"a": 12.568, "b": 12.994, "c": 6.599, "beta": 115.32}, "sites": [["Na", "4a", 0, 0, 0], ["Cd", "4e", 0, 0.2378, 0.25], ["In", "8f", 0.2199, 0.3499, 0.131], ["P", "4e", 0, 0.7873, 0.25], ["P", "8f", 0.2443, 0.3901, 0.6364], ["O", "8f", 0.0471, 0.282, 0.9606], ["O", "8f", 0.0932, 0.1401, 0.7351], ["O", "8f", 0.1257, 0.1009, 0.3151], ["O", "8f", 0.1732, 0.3373, 0.4064], ["O", "8f", 0.1914, 0.4943, 0.6458], ["O", "8f", 0.2298, 0.3192, 0.8151]], "relaxed_in": "r²SCAN", "starting_structure": "a measured one from the Crystallography Open Database"}, "values": {"has_imaginary_modes": true, "most_imaginary_frequency_cm-1": -35, "most_imaginary_at": "Γ", "highest_frequency_cm-1": 1185, "optical_frequencies_at_gamma_cm-1": [-35, 78, 79, 81, 85, 88, 88, 93, 99, 109, 121, 122, 128, 133, 135, 135, 136, 153, 157, 158, 162, 164, 167, 171, 178, 179, 181, 183, 190, 194, 197, 197, 202, 215, 216, 219, 221, 226, 228, 231, 242, 258, 262, 263, 274, 283, 285, 297, 300, 301, 327, 332, 347, 358, 371, 378, 384, 393, 393, 403, 407, 451, 453, 468, 469, 473, 480, 485, 504, 526, 539, 542, 548, 554, 558, 586, 587, 589, 593, 600, 603, 606, 609, 611, 613, 613, 625, 923, 926, 942, 949, 957, 958, 963, 963, 979, 982, 1002, 1006, 1028, 1028, 1029, 1033, 1047, 1050, 1067, 1095, 1110, 1122, 1124, 1157], "highest_longitudinal_frequency_at_gamma_cm-1": 1184, "frequencies_at_zone_boundary_cm-1": {"q = (1, 0, 0)": [-28, 42, 53, 70, 70, 71, 74, 81, 88, 90, 97, 101, 102, 112, 126, 131, 133, 133, 138, 147, 147, 148, 150, 151, 160, 167, 168, 176, 178, 180, 181, 187, 196, 197, 202, 206, 209, 219, 222, 231, 232, 238, 239, 257, 258, 258, 265, 274, 285, 295, 297, 301, 310, 328, 343, 345, 352, 368, 378, 382, 392, 401, 403, 404, 449, 453, 466, 466, 472, 485, 488, 505, 529, 538, 541, 545, 554, 562, 586, 587, 594, 596, 606, 607, 607, 609, 609, 612, 620, 622, 922, 928, 949, 953, 958, 959, 964, 966, 978, 984, 1003, 1013, 1028, 1033, 1043, 1045, 1054, 1065, 1072, 1081, 1108, 1118, 1147, 1185], "q = (1/2, 1/2, 0)": [-27, 52, 54, 56, 73, 75, 76, 85, 93, 94, 96, 97, 113, 115, 116, 119, 128, 135, 137, 148, 151, 154, 156, 160, 161, 164, 167, 173, 177, 182, 184, 186, 188, 196, 204, 207, 214, 219, 225, 226, 226, 235, 236, 250, 250, 266, 268, 275, 285, 296, 302, 304, 312, 315, 340, 350, 368, 368, 375, 377, 394, 400, 404, 405, 451, 452, 465, 468, 473, 480, 499, 499, 534, 535, 541, 545, 556, 559, 585, 589, 594, 595, 601, 607, 608, 609, 611, 613, 618, 623, 925, 925, 950, 951, 954, 954, 965, 968, 979, 979, 1011, 1012, 1024, 1030, 1042, 1044, 1052, 1063, 1072, 1076, 1120, 1124, 1162, 1165], "q = (1, 0, 1/2)": [53, 53, 77, 77, 85, 85, 89, 89, 97, 97, 112, 112, 118, 118, 132, 132, 140, 140, 148, 148, 156, 156, 165, 165, 168, 168, 178, 178, 181, 181, 187, 187, 197, 197, 213, 213, 221, 221, 224, 224, 227, 227, 240, 240, 260, 260, 268, 268, 276, 276, 297, 297, 306, 306, 330, 330, 356, 356, 373, 373, 396, 396, 408, 408, 450, 450, 472, 472, 482, 482, 489, 489, 532, 532, 542, 542, 555, 555, 585, 585, 598, 598, 601, 601, 612, 612, 616, 616, 625, 625, 922, 922, 954, 954, 955, 955, 961, 961, 976, 976, 1018, 1018, 1032, 1032, 1042, 1042, 1056, 1056, 1080, 1080, 1119, 1119, 1154, 1154], "q = (1/2, 1/2, 1/2)": [56, 58, 71, 73, 81, 85, 90, 96, 96, 100, 109, 112, 112, 115, 137, 139, 142, 144, 148, 153, 156, 156, 160, 163, 166, 172, 174, 177, 180, 187, 188, 190, 193, 198, 200, 206, 211, 221, 225, 227, 228, 232, 239, 242, 252, 254, 262, 268, 273, 281, 298, 301, 309, 310, 330, 341, 350, 353, 363, 383, 391, 399, 407, 410, 449, 451, 471, 474, 478, 484, 487, 490, 533, 537, 540, 543, 553, 555, 587, 590, 590, 595, 602, 606, 608, 613, 618, 619, 621, 623, 922, 924, 936, 953, 958, 958, 961, 966, 974, 1006, 1013, 1019, 1025, 1028, 1037, 1042, 1050, 1062, 1068, 1096, 1126, 1128, 1141, 1148], "q = (0, 0, 1/2)": [60, 60, 72, 72, 82, 82, 88, 88, 101, 101, 111, 111, 121, 121, 138, 138, 145, 145, 150, 150, 153, 153, 159, 159, 169, 169, 177, 177, 181, 181, 188, 188, 190, 190, 200, 200, 217, 217, 230, 230, 234, 234, 236, 236, 251, 251, 270, 270, 277, 277, 298, 298, 309, 309, 337, 337, 352, 352, 375, 375, 395, 395, 407, 407, 452, 452, 472, 472, 480, 480, 489, 489, 535, 535, 542, 542, 553, 553, 589, 589, 592, 592, 602, 602, 611, 611, 616, 616, 623, 623, 922, 922, 947, 947, 960, 960, 963, 963, 975, 975, 1013, 1013, 1036, 1036, 1044, 1044, 1053, 1053, 1101, 1101, 1116, 1116, 1141, 1141]}, "dispersion_cm-1": {"(ζ, 0, 0)": {"ζ = 0": [-24, 0, 0, 0, 79, 79, 81, 85, 88, 88, 93, 99, 109, 122, 122, 128, 133, "…", 1095, 1122, 1124, 1151, 1157], "ζ = 1/2*": [-26, 39, 43, 65, 70, 72, 78, 81, 87, 93, 94, 102, 112, 115, 116, "…", 1076, 1117, 1122, 1149, 1172], "ζ = 1": [-28, 42, 53, 70, 70, 71, 74, 81, 88, 90, 97, 101, 102, 112, 126, "…", 1081, 1108, 1118, 1147, 1185]}, "(0, ζ, 0)": {"ζ = 0": [-35, 0, 0, 0, 78, 79, 81, 85, 88, 88, 93, 99, 109, 121, 122, 128, 133, "…", 1097, 1110, 1122, 1157, 1184], "ζ = 1/2*": [-30, 28, 36, 72, 74, 76, 79, 80, 86, 89, 94, 108, 110, 111, 114, "…", 1081, 1109, 1137, 1142, 1184], "ζ = 1": [-28, 42, 53, 70, 70, 71, 74, 81, 88, 90, 97, 101, 102, 112, 126, "…", 1081, 1108, 1118, 1147, 1185]}, "(0, 0, ζ)": {"ζ = 0": [-28, 0, 0, 0, 78, 79, 81, 85, 88, 88, 93, 99, 109, 122, 127, 128, 133, "…", 1095, 1110, 1122, 1124, 1157], "ζ = 1/4*": [30, 39, 47, 76, 77, 81, 85, 90, 92, 100, 104, 106, 117, 119, 123, "…", 1099, 1113, 1122, 1127, 1153], "ζ = 1/2": [60, 60, 72, 72, 82, 82, 88, 88, 101, 101, 111, 111, 121, 121, 138, 138, 145, 145, 150, 150, 153, 153, 159, 159, 169, 169, 177, 177, 181, 181, "…", 1044, 1044, 1053, 1053, 1101, 1101, 1116, 1116, 1141, 1141]}}, "density_of_states": {"bin_width_cm-1": 100, "percent_of_modes": [9, 21, 15, 9, 9, 9, 7, 0, 0, 9, 9, 4], "percent_imaginary": 0.3}, "mean_frequency_cm-1": null, "zero_point_energy_meV_per_atom": null, "vibrational_entropy_J_per_K_mol_atoms": null, "isochoric_heat_capacity_J_per_K_mol_atoms": null}, "ground_state": {"method": "r²SCAN", "program": "our DFT code", "energy_above_hull_meV_per_atom": 0, "magnetic_order": "none"}, "notes_on_the_results": {"notes": ["There are imaginary modes at 3 of the 6 wavevectors that were calculated. The lowest calculated mode is 35i cm⁻¹ at Γ. It has 90% of its kinetic energy on Na. Na moves furthest. So the crystal would distort at 0 K, unless zero-point motion prevents it. Heat can make such a structure stable, which harmonic phonons can't show.", "The sums over the modes don't count as values, since they need every mode to be real. With every imaginary mode, which is 0.3% of all, taken as a real one of the same size, the sums over the zone give a mean frequency of 457 cm⁻¹, a zero-point energy of 85.0 meV per atom, and at 298 K an entropy of 18.4 and a heat capacity of 16.9 J/(K·mol of atoms). The lowest gap in the spectrum runs from 410 to 449 cm⁻¹."]}, "run_times": {"this_property": ["Our DFT code, r²SCAN single point (38 atoms, 24 k-points): 47 s on 4 vCPUs (Intel Xeon).", "Our DFT code, r²SCAN single point, 268 runs: from 7 s (38 atoms, 24 k-points) to 92 s (76 atoms, 12 k-points) on 16 vCPUs, summing to 2.5 h.", "Our DFT code, r²SCAN DFPT permittivity and Born charges with their ground state (38 atoms, 24 k-points, further k-points of its own for the field's response): 76 s on 16 vCPUs (Intel Xeon).", "phonopy, phonon spectrum and thermal properties from given force constants (38 atoms): 39 s on 4 vCPUs (Intel Xeon).", "phonopy, phonon density of states from given force constants (38 atoms): 9 s on 4 vCPUs (Intel Xeon).", "phonopy, phonon dispersion from given force constants (38 atoms): 3 s on 4 vCPUs (Intel Xeon).", "Together these used 40 vCPU-hours."]}}